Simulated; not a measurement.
{"formula": "La2Cu3InAl4", "space_group": "P-4m2", "property": "electric field gradients and quadrupole couplings", "method": {"name": "r²SCAN", "program": "dft", "known_error": "In our tests on 74 crystals, 83 quadrupole couplings of various elements lay typically 10% from the measured ones, and within 25% four times in five, though small ones can be far off."}, "notes": ["The gradients are for atoms at rest. Vzz is the tensor's principal value of largest size. A coupling is the size of eQVzz/h, for the isotope's tabulated quadrupole moment Q (Stone, IAEA, INDC(NDS)-0833, 2021). A site's number counts its element's sites in the structure's order.", "Spin–orbit coupling is left out, which can move the gradients at and beside In. In our tests it moved some heavy elements' by next to nothing, and Bi's in Bi₂Se₃ by over half.", "At La, In, Al1, Al2 and Al3, a coarser mesh of k-points may change the gradient by up to a quarter, or by 0.04 × 10²¹ V/m² where it is small."], "structure": {"cell": {"a": 4.318, "c": 10.612}, "sites": [["La", "2g", 0, 0.5, 0.2598], ["Cu", "1a", 0, 0, 0], ["Cu", "2g", 0, 0.5, 0.6206], ["In", "1b", 0.5, 0.5, 0], ["Al", "1c", 0.5, 0.5, 0.5], ["Al", "1d", 0, 0, 0.5], ["Al", "2g", 0, 0.5, 0.8494]], "relaxed_in": "r²SCAN", "starting_structure": "a calculated one from the Alexandria database"}, "values": {"sites": {"La": {"Vzz_1e21_V_per_m2": 7.37, "asymmetry": 0.44, "isotope": "139La", "quadrupole_coupling_size_MHz": 36.7, "highest_NQR_line_MHz": 7.71}, "Cu1": {"Vzz_1e21_V_per_m2": -2.6, "asymmetry": 0.0, "Vzz_axis": "along c", "isotope": "63Cu", "quadrupole_coupling_size_MHz": 13.8, "highest_NQR_line_MHz": 6.91}, "Cu2": {"Vzz_1e21_V_per_m2": 1.32, "asymmetry": 0.03, "Vzz_axis": "along c (towards a neighbouring Al)", "isotope": "63Cu", "quadrupole_coupling_size_MHz": 7.02, "highest_NQR_line_MHz": 3.51}, "In": {"Vzz_1e21_V_per_m2": -9.92, "asymmetry": 0.0, "isotope": "115In", "quadrupole_coupling_size_MHz": 185, "highest_NQR_line_MHz": 30.8}, "Al1": {"Vzz_1e21_V_per_m2": -1.04, "asymmetry": 0.0, "isotope": "27Al", "quadrupole_coupling_size_MHz": 3.69, "highest_NQR_line_MHz": 1.11}, "Al2": {"Vzz_1e21_V_per_m2": -0.86, "asymmetry": 0.0, "isotope": "27Al", "quadrupole_coupling_size_MHz": 3.06, "highest_NQR_line_MHz": 0.918}, "Al3": {"Vzz_1e21_V_per_m2": -0.23, "asymmetry": 0.32, "isotope": "27Al", "quadrupole_coupling_size_MHz": 0.814, "highest_NQR_line_MHz": 0.239}}}, "ground_state": {"method": "r²SCAN", "program": "dft", "energy_above_hull_meV_per_atom": 65, "magnetic_order": "none"}, "notes_on_the_results": {"notes": ["By Löwdin's projections, Cu1's d orbitals hold 9.72 electrons, and dxy + dx²−y² − (dxz + dyz)/2 − dz² is +0.02, with z along the axis of Vzz; Cu2's d orbitals hold 9.68 electrons, and dxy + dx²−y² − (dxz + dyz)/2 − dz² is +0.01, with z along the axis of Vzz. These counts move charge from anions to cations, so they compare only between sites with like neighbours, and to about 0.03 electron. A positive imbalance makes Vzz more positive, but uneven p orbitals, which aren't counted, often outweigh it."]}, "run_times": {"this_property": ["r²SCAN single point with electric field gradients, 2 runs (10 atoms): 14 s (968 k-points) and 25 s (1,960 k-points) on 16 vCPUs (AMD EPYC).", "r²SCAN single point (10 atoms, 432 k-points): 36 s on 4 vCPUs (AMD EPYC).", "Together these used 13 vCPU-minutes."]}}